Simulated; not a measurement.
{"formula": "GdFeB4", "space_group": "Pbam", "property": "orbital make-up of the electronic states", "method": {"name": "r²SCAN, with Löwdin's projections of the states", "program": "our DFT code", "known_error": "In our tests on 61 crystals, our DFT code and VASP agreed within 0.05 eV on a centre and 1 point on a share nine times in ten, but another choice of orbitals often changes a share by 10 to 60% of itself, and typically moves a centre by 0.1 eV, or by 0.3 for an early metal's d and 0.7 for a metal's p."}, "notes": ["Our DFT code projects the states on free atoms' orbitals, made orthogonal by Löwdin's method, and our own script averages over energy, so counts and shares are approximate.", "A shell's centre is the mean energy of the middle 80% of its filled states, over all its element's atoms, and its marks are the means around their 10% and 90% points. Its count includes its share of the bonds, so a formally empty shell has one too.", "r²SCAN puts Gd's filled 4f states about 3 eV too high, and its empty ones too low.", "Energies are from the Fermi level, and states are counted down to −12 eV, or −17 for Gd 5d and B 2p. A shell may have gaps between its marks, so its centre is a mean and needn't be a level. Weight in a distant band can pull a mark far out, and the centre too.", "Densities of states are of both spins, and are converged to about 5%, except beside narrow peaks and in dips. Those at the Fermi level are averaged over about 0.1 eV, so beside a steep edge they take in its tail.", "The rest of the states lies in shells that aren't named, such as most elements' outer s, or in no orbital, as between the atoms. Most metals' empty p shells aren't projected on, so their neighbours' counts and shares take in part of that weight.", "The d shell of Gd is wide enough to take in part of the neighbours' states, so its weight in the filled states and at the Fermi level can be too high.", "These states are calculated without spin–orbit coupling, which would split Gd 4f.", "The remaining notes are on the crystal's structure and ground state.", "r²SCAN can give a metal moments that are too large, or that the real one lacks, and can choose the wrong order."], "caution": "The crystal's structure or ground state is in some doubt; see the notes after the results.", "values": {"filled_shells": {"Gd 5d": {"electrons_per_atom": 2.1, "centre_eV": -4.22, "lower_mark_eV": -9.7, "upper_mark_eV": -1.2}, "Gd 4f": {"electrons_per_atom": 7.1, "centre_eV": -4.35, "lower_mark_eV": -4.5, "upper_mark_eV": -4.1}, "Fe 3d": {"electrons_per_atom": 6.7, "centre_eV": -2.48, "lower_mark_eV": -5.0, "upper_mark_eV": -0.6}, "B 2p": {"electrons_per_atom": 2.5, "centre_eV": -4.4, "lower_mark_eV": -9.2, "upper_mark_eV": -1.6}}, "states_at_the_fermi_level_per_eV_per_atom": 0.2, "mean_states_per_eV_per_atom_in_ranges_from_the_fermi_level": {"−1.5 to 0 eV": 0.35, "−0.3 to 0 eV": 0.24, "0 to 0.3 eV": 0.19, "0 to 1.5 eV": 0.32}, "shares_at_the_fermi_level_percent": {"Fe 3d": 53, "B 2p": 29, "Gd 5d": 11, "Gd 4f": 2, "the rest": 5}, "states_at_the_fermi_level_per_eV_per_atom_of_its_element": {"Gd 5d": 0.13, "Gd 4f": 0.028, "Fe 3d": 0.62, "B 2p": 0.084}}, "structure": {"cell": {"a": 5.926, "b": 11.477, "c": 3.445}, "sites": [["Gd", "4g", 0.1266, 0.1505, 0], ["Fe", "4g", 0.1279, 0.4164, 0], ["B", "4h", 0.022, 0.6895, 0.5], ["B", "4h", 0.112, 0.5463, 0.5], ["B", "4h", 0.1401, 0.9669, 0.5], ["B", "4h", 0.2204, 0.8172, 0.5]], "relaxed_in": "r²SCAN", "starting_structure": "a calculated one from the Materials Project"}, "ground_state": {"method": "r²SCAN", "program": "our DFT code", "energy_above_hull_meV_per_atom": 0, "magnetic_order": "ferrimagnetic"}, "notes_on_the_results": {"notes": ["Within 1.5 eV of the Fermi level the density of states, per eV and atom and averaged over about 0.1 eV, is highest (0.49) at −0.75 eV. Within 1.5 eV of the Fermi level it is lowest (0.19) at +0.20 eV.", "The remaining notes are on the crystal's structure and ground state.", "One compound that might be among its lowest competing phases, Gd₂Fe₇B₇ (from the Materials Project, space group Pccn, with 128 atoms in its primitive cell), went uncalculated, so the energy above the hull may be too low."]}, "run_times": {"this_property": ["Our DFT code, r²SCAN single point with density of states (24 atoms, 180 k-points, 1,254-point k-mesh for the density of states, spin-polarised): 2.4 min on 16 vCPUs (AMD EPYC)."]}}